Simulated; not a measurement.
{"defect": "a dangling bond on N, backed by two Si", "passivant": "H", "place": "3.4 Å into the amorphous Si₃N₄ from interface 2, the N face, (000-1), of Al₀.₂₅Ga₀.₇₅N under Si₃N₄", "stack": "Si₃N₄ on the polar faces of Al₀.₂₅Ga₀.₇₅N", "series": ["H on the dangling bonds in a stack of Si₃N₄ on the polar faces of Al₀.₂₅Ga₀.₇₅N", "H, at the dangling bond that H172 leaves in a stack of Si₃N₄ on the polar faces of Al₀.₂₅Ga₀.₇₅N, and in stacks of the same bonding, by the channel's share of Al"], "model": "The clean cell has 292 atoms and is 11.5 × 11.5 Å in the plane. It repeats 12 Å of Al₀.₂₅Ga₀.₇₅N and 11 Å of amorphous Si₃N₄, with no vacuum. In the plane the Al₀.₂₅Ga₀.₇₅N has r²SCAN's lattice constant of GaN (a = 3.184 Å). About a quarter of each plane's cations are Al, at random, but its band edges are an ordered alloy's. The film is one small network of about 3.0 g/cm³, which stands in for the glass. 10% of its atoms are H, which its band edges and permittivity leave out. Interface 1 has ten Ga–N and three Al–N bonds to the film. Interface 2 has seven N–Si bonds to the film, with three threefold N atoms left unbonded to it. Both faces' bonding was chosen by counting electrons, to fill every bond and to offset the crystal's polarisation. In r²SCAN the highest filled level, which lies mostly on N in the film, is 0.5 eV over the channel's valence edge. The cell has one twofold N atom, five fourfold N atoms and one fivefold Si atom. The cell has the bonds of a model of Si₃N₄ on the polar faces of GaN. That is one of 48 networks that were annealed by switching bonds under a model of springs, with 21 H atoms on chosen sorts of site. The learned potential PET-MAD relaxed the lowest, and r²SCAN chose among eight for a low energy, a clean gap, a small field in the channel and a usual density. The cell was aged until 47 anneals and pushes with PET-MAD proposed nothing that r²SCAN put 0.01 eV lower. r²SCAN then relaxed its atoms and its period. A real interface has many local structures, and this is only one.", "method": "Plane-wave PAW DFT in our DFT code, with waves that fade out about a cutoff of 510 eV and end at 561, the one k-point (¼, ¼, ¼) and 0.01 eV of Gaussian smearing. The meta-GGA r²SCAN and the screened hybrid HSE06 each relaxed all the atoms, at a fixed lattice. The learned potential PET-MAD, which knows no charge, relaxed 11 starts of the bare defect and 14 with the passivant, and proposed their forms. Rough neutral single points, and then the relaxed states' orbitals, suggested which charges could be stable with the Fermi level between about 0.4 and 5.1 eV on HSE06's scale below. No charge past ±4 was tried, nor past ±2 in a cell that differs from the clean one only by an O atom or an added H. r²SCAN relaxed the likeliest forms, and any that were built by rule, with the charge +1, 0 or −1 when bare and +2, +1 or 0 with the passivant. In each charge that the passivated one held, it also relaxed any new form among the lowest two that another learned potential found from those forms and 32 or more distortions. A state of the lone interstitial had counted only by a dangling bond that the defect had made further out, so its charge and those beside it then had two more rounds of the search from distortions. HSE06 relaxed the lowest of them, and further starts. Each charge's lowest state was then solved again with a free spin and a search for lower electronic states. A charge counts only if it stays at the defect, and its periodic images are removed by this study's own solution of Komsa and Pasquarello's model for layered dielectrics. The single points are only of the charges that HSE06 holds. So small a cell can't show a shallow level. A layer's band edges are calculated apart, in the same functional on a k-mesh, and lined up by the potential at its inner atoms. They are the bulk material's, and lack a thin layer's confinement, though a monolayer's are those of the lone sheet. A crystal's have r²SCAN's shift from spin–orbit coupling, which nothing else has, and a glass's lie in the tails of its bands. No energy has vibrations or temperature.", "known_errors": "Against 10 measured activation energies of H₂'s reaction with dangling bonds and of the H's loss, with zero-point terms, HSE06 was 0.35 eV off on average (16% of their size). That missed our marks, but beat predicting no change between like cases. The others' mean misses were: HISS 0.36 eV (17%), r²SCAN 0.39 eV (18%). At the Si and Ge of a channel, its barriers counted from H₂ in the gas were on average 0.33 eV too low (21%), and its energies to free an H atom 0.48 eV too high (18%). Some of the measured barriers count from H₂ dissolved in the oxide, which could move that first error by 0.1 eV (6%) either way. Those are all in Si, SiGe, SiC or SiO₂, and no other material's, passivant's or step's energy was checked. r²SCAN's anharmonic X–H stretches were on average 2.6% from 12 measured ones, some of them on free surfaces. That failed our check, as it did no better between like cases than predicting no change. Against 10 measured levels of dangling bonds at Si and SiC under SiO₂, HSE06 was 0.58 eV off on average (28% of the gap). That failed our check, as it did no better between like cases than predicting no change. On Si its +1/0 levels were on average 0.31 eV too low (28%), and its 0/−1 levels 0.13 eV too high (12%). On SiC those of a C adatom over a second-layer C, which may not be the measured centre, were 2.01 eV too high (62%). On the hollow site, which was tried afterwards, its +1/0 level was 0.43 eV too low (13%), and its 0/−1 level 0.92 eV too high (28%). Against 46 measured levels of main-group defects in bulk crystals, placed in the middle of such stacks' channels, HSE06 gave a value for 43, and was 0.13 eV off on average (7% of the gap). That missed our marks, but beat predicting no change between like cases. Against 24 measured levels of transition metals placed likewise, HSE06 was 0.18 eV off on average (13% of the gap). That passed our check. Against 9 measured levels in insulators, which are less surely assigned, HSE06 gave a value for 7, and was 0.54 eV off on average (8% of the insulator's calculated gap), mostly too low. That missed our marks, but beat predicting no change between like cases. Against 36 measured valence offsets at insulators, HSE06 was 0.73 eV off on average (36% of their size), mostly too low. That missed our marks, but beat predicting no change between like cases. HSE06's isotropic hyperfine couplings were a median of 22% from 9 measured ones. That missed our marks, but beat predicting no change between like cases. This stack's HSE06 barrier for holes from Al₀.₂₅Ga₀.₇₅N into amorphous Si₃N₄, at its (0001) face, is 0.83 eV (19% of the latter layer's calculated gap) under one laboratory's measurement. This stack's HSE06 barrier for electrons from Al₀.₂₅Ga₀.₇₅N into amorphous Si₃N₄, at its (0001) face, is 0.70 eV (94%) over one laboratory's measurement. At the nitride's K centre (a dangling bond on Si with three N behind it), HSE06 had the neutral's spin on that Si, as measured, at 6 of 6 sites, and the measured negative U at 2 of 6 sites (with no value at 1). The mean of its two levels was 1.22 eV too low (27% of the gap). This is no independent check. A 4×4 k-mesh moved r²SCAN's formation energies of seven defects by up to 0.03 eV (about 1%) in a stack on Si that is 12 Å wide, and a Si vacancy's by 0.18 eV (about 5%) in one of 11 Å. The search for forms had one round unless the method says two, and it can miss a lower one, above all in a glass. After one round, a harder search put some charge over 0.1 eV lower in r²SCAN in 18 of 70 random defects, by 0.55 eV on average (19% of those formation energies) and up to 1.3. After two, a third round did so in 8 of 50 others, by 0.47 eV on average (23% of those formation energies) and up to 1.0. A state with fewer than two unpaired electrons had our DFT code's light search for lower electronic states, and its standard one lowered none of 180 such states. In 139 defects, VASP's r²SCAN levels on the same structures differed by 0.02 eV on average (0.8% of the first layer's HSE06 gap). In 73 cases drawn at random, a wider search from another seed found a passivated form over 0.1 eV lower in r²SCAN for 21, by up to 3.44 eV (74% of its binding energy). In 69 cases, VASP's r²SCAN binding energy on the same structures differed by 0.03 eV on average (0.5%).", "notes": ["The passivated site is the clean stack's own, which was built round this H.", "In each charge the search preferred forms in which the passivant stays as a cap on that atom. One with other bonds can be lower.", "The energies given are the capped site's, and no form with the H as a proton beside the bare defect is counted.", "The lone interstitial: In HSE06's charge +1 it brings the new bond N245–H293. In HSE06's charge −1 it brings the new bonds H164–N175 and Si224–H293. In HSE06's charge 0 the defect's rebonding has left Si196 short of a bond, about 7 Å away and 0.7 Å into the amorphous Si₃N₄ from interface 2, the N face, (000-1), of Al₀.₂₅Ga₀.₇₅N under Si₃N₄. In HSE06's charge 0 the defect's rebonding has left Si224 short of a bond, about 4 Å away and 2.4 Å into the amorphous Si₃N₄ from interface 2, the N face, (000-1), of Al₀.₂₅Ga₀.₇₅N under Si₃N₄. In charge 0 an unpaired electron is centred there. A carrier on such an atom counts as staying at the defect, but the place given and the model of the images don't follow it there. In HSE06's charge −1 one of the stack's own H atoms has left its bond (N6–H164), which makes another defect. Its energy and levels include that reaction.", "Where a charge has rebonded, that goes into its binding and reaction energies too.", "In HSE06 the valence band of amorphous Si₃N₄ reaches into the gap of Al₀.₂₅Ga₀.₇₅N, to 0.63 eV, so a level or a Fermi level under that lies in that band.", "Bare: In HSE06's charge +1 every held start rebonded, so that the defect left the site at which it was made, or spread into the glass. A level to a charge that stayed includes that rearrangement, which needn't be undone when the carrier returns.", "Bare: In HSE06's charge +1 the defect's rebonding has left Si221 short of a bond, about 4 Å away and 1.0 Å into the amorphous Si₃N₄ from interface 2, the N face, (000-1), of Al₀.₂₅Ga₀.₇₅N under Si₃N₄. A carrier on such an atom counts as staying at the defect, but the place given and the model of the images don't follow it there. ", "Bare: A level within about 1 eV of an edge of amorphous Si₃N₄ may be that of a carrier which the glass traps by itself, beside the defect.", "With the passivant: Other charges were tried only in r²SCAN, which gave none that HSE06 took up. This cell can't show a shallow level.", "The interstitial H that some binding energies count from isn't at the named place in every charge. In HSE06 its charge −1 lies 3.3 Å into the amorphous Si₃N₄."], "conventions": "Edges, levels and orbitals count from each functional's own valence edge of Al₀.₂₅Ga₀.₇₅N, where that layer comes nearest to the bare defect, though a lone interstitial inside that layer counts from the edge at its own place. A built-in field makes that edge vary with depth, which moves any energy that changes the charge. A binding energy is what it takes to remove the passivant, and a reaction energy is negative where passivation gives energy off. An energy at an edge or at mid-gap has the Fermi level there in Al₀.₂₅Ga₀.₇₅N, and each defect in its lowest held charge. Atoms keep their numbers in the clean stack, added ones follow those, and z runs across the layers. Each near atom is at its periodic image nearest the defect, so a bond may cross the cell's edge. An IAO charge is an atom's charge in our DFT code's intrinsic atomic orbitals.", "band_edges_eV": {"HSE06": {"Al₀.₂₅Ga₀.₇₅N": {"valence": 0.0, "conduction": 3.72}, "amorphous Si₃N₄": {"valence": 0.63, "conduction": 5.07}}, "HISS": {"Al₀.₂₅Ga₀.₇₅N": {"valence": 0.0, "conduction": 4.6}, "amorphous Si₃N₄": {"valence": 0.57, "conduction": 5.85}}, "TASK": {"Al₀.₂₅Ga₀.₇₅N": {"valence": 0.0, "conduction": 3.68}, "amorphous Si₃N₄": {"valence": 0.72, "conduction": 5.23}}, "r²SCAN": {"Al₀.₂₅Ga₀.₇₅N": {"valence": 0.0, "conduction": 2.9}, "amorphous Si₃N₄": {"valence": 0.69, "conduction": 4.25}}, "G₀W₀ from HSE06, in the bulk crystal, on HSE06's scale, with no like correction to the defect's levels": {"known_error": "G₀W₀'s edges aren't shown to be better than the hybrids'. It has no vertex terms or vibrations, its gap of Si is 1.41 eV, or 26% over the 1.12 measured at room temperature, and a start from r²SCAN made seven crystals' gaps 6 to 15% narrower.", "Al₀.₂₅Ga₀.₇₅N": {"valence": -0.83, "conduction": 3.66}}}, "binding_energy_eV": {"against a free H atom": {"with both in charge 0": {"HSE06": 4.41, "HISS": 4.51}, "at mid-gap": {"HSE06": 4.41, "HISS": 4.51}, "at the conduction edge": {"HSE06": 2.65, "HISS": 2.28, "r²SCAN": 2.88}}, "against interstitial H, as found at one place 5.7 Å into the amorphous Si₃N₄": {"at mid-gap, where HSE06 gives that the charge +1": {"HSE06": 1.69, "r²SCAN": 1.63}, "at the conduction edge, where HSE06 gives that the charge −1": {"HSE06": -0.34, "r²SCAN": 0.07}}}, "reaction_energy_at_mid-gap_eV": {"exchanging atoms with H₂ molecules": {"HSE06": -2.15, "HISS": -2.25, "r²SCAN": -1.93}}, "effect on the gap of Al₀.₂₅Ga₀.₇₅N": {"bare, it has a deep level in the gap, with a charge that has rebonded; with the passivant, it is neutral across the gap": ["HSE06", "HISS"], "bare, it has a deep level in the gap; with the passivant, it is neutral across the gap": ["r²SCAN"]}, "lowest_held_charges_as_the_Fermi_level_rises_through_that_gap": {"bare": {"HSE06": ["+1", "0", "−1"], "HISS": ["+1", "0", "−1"], "TASK": ["+1", "0", "−1"]}, "passivated": {"HISS": ["0"], "r²SCAN": ["0"]}}, "charge_transition_levels_eV": {"bare": {"+1/0": {"HSE06": 1.45, "HISS": 1.84, "TASK": 0.52}, "0/−1": {"HSE06": 1.96, "HISS": 2.38, "r²SCAN": 1.52}}, "passivated": "No deep level was found."}, "agreement_of_the_functionals": {"spread_of_the_binding_energy_at_mid-gap": "0.25 eV, or 6% of HSE06's binding energy", "all_give_the_reaction_with_the_elements_one_sign": true, "all_give_one_effect_on_the_gap": false}, "bare_at_mid-gap_in_HSE06": [{"charge": "0", "net_spin_moment_mu_B": 1, "atoms": [{"atom": "N171", "bonds_angstrom": {"Si207": 1.741, "Si216": 1.752}, "bond_angles_degrees": [145.5], "iao_charge": -0.82, "iao_charge_in_the_clean_stack": -1.04}], "largest_move_of_a_host_atom_angstrom": {"within 5 Å": 0.06, "beyond": 0.06}, "hirshfeld_spins": {"N171": 0.65}, "hyperfine_couplings_MHz": [{"atom": "N171", "isotope": "N-14", "isotropic": 34.6, "principal_values": [-2.7, -0.9, 107.3]}, {"atom": "Si216", "isotope": "Si-29", "isotropic": 30.4, "principal_values": [29.4, 30.3, 31.4]}, {"atom": "Si207", "isotope": "Si-29", "isotropic": 27.9, "principal_values": [26.0, 28.6, 29.1]}, {"atom": "N251", "isotope": "N-14", "isotropic": 12.0, "principal_values": [6.8, 6.9, 22.3]}], "localised_orbitals": [{"eV": 2.59, "spin": "down", "filling": 0.0, "share_on_the_near_atoms": 0.91, "largest_shares": {"N171": 0.58}}], "included_correction_for_periodic_images_eV": 0.0}], "passivated_in_HSE06": [{"charge": "0", "net_spin_moment_mu_B": 0, "atoms": [{"atom": "N171", "bonds_angstrom": {"H172": 1.027, "Si207": 1.75, "Si216": 1.754}, "bond_angles_degrees": [105.8, 105.8, 142.6], "iao_charge": -1.04, "iao_charge_in_the_clean_stack": -1.04}, {"atom": "H172", "bonds_angstrom": {"N171": 1.027}, "iao_charge": 0.3, "iao_charge_in_the_clean_stack": 0.3}], "distances_across_the_defect_angstrom": {"N171–H172": 1.03}, "largest_move_of_a_host_atom_angstrom": {"within 5 Å": 0.0, "beyond": 0.0}, "included_correction_for_periodic_images_eV": 0.0, "near_atoms_angstrom": {"N171": [-0.41, -0.26], "H172": [0.41, 0.26], "Si207": [-1.17, -1.0, -1.21], "Si216": [1.92, -0.23, -0.27], "H176": [0.35, -2.08, 0.65], "N251": [-0.73, 2.11, 0.31], "N292": [1.9, 1.49, -0.33], "N282": [-2.3, 0.38, -1.34], "Si226": [-1.35, 1.86, -1.42], "N260": [-1.38, -2.52, -0.52], "Si187": [0.89, 2.77, 0.21], "N265": [2.31, -1.45, -1.51], "N175": [0.9, -2.93, 0.71], "H162": [-1.06, -0.84, 2.9], "N277": [-0.38, 1.49, -2.83], "N255": [-0.98, -1.38, -2.91], "Si221": [-1.9, 2.43, 1.68], "Si197": [-0.16, -0.1, -3.54], "Si224": [1.81, -3.03, -0.91]}}], "hydrogen's_vibrations_in_r²SCAN": {"charge": "0", "stretches_with_only_that_bond's_atoms_moving_per_cm": [{"bond": "N171–H172", "length_angstrom": 1.028, "with_H": {"harmonic": 3165, "anharmonic_fundamental": 2905}, "with_D": {"harmonic": 2313, "anharmonic_fundamental": 2175}}], "harmonic_modes_of_its_H_with_all_other_atoms_held_per_cm": [771, 1316, 3068], "their_zero_point_energy_eV": {"H": 0.32, "D": 0.226}}, "charges_tried_and_not_held_with_the_passivant": {"r²SCAN": {"+1": "a hole lay in the stack's own filled states, wholly or in part"}}, "run_times": ["r²SCAN relaxation in our DFT code, 35 runs (291 to 293 atoms): 58 to 843 s each on 16 vCPUs (AMD EPYC, AMD EPYC 9755, Intel Xeon, Intel Xeon 6975P-C).", "search of the defect's forms with the learned potential PET-MAD, 4 runs (291 to 293 atoms): 227 to 636 s each on 16 vCPUs (AMD EPYC, Intel Xeon).", "r²SCAN single point with a search for lower states in our DFT code, 9 runs (291 to 293 atoms): 128 to 868 s each on 16 vCPUs (AMD EPYC, Intel Xeon, Intel Xeon 6975P-C).", "r²SCAN rough single points on the proposed forms in our DFT code, 7 runs (291 to 293 atoms): 38 to 374 s each on 16 vCPUs (AMD EPYC, Intel Xeon).", "HSE06 relaxation in our DFT code, 4 runs (292 to 293 atoms): 342 to 608 s each on 16 vCPUs (AMD EPYC, AMD EPYC 9755, Intel Xeon 6975P-C).", "HSE06 single point with a search for lower states in our DFT code, 4 runs (291 to 292 atoms): 37 to 47 s each on one H200.", "HSE06 relaxation in our DFT code, 3 runs (291 atoms): 19 to 33 s each on one H200.", "HISS single point with a search for lower states in our DFT code, 4 runs (291 to 292 atoms): 49 to 85 s each on one H200.", "TASK single point with a search for lower states in our DFT code, 4 runs (291 to 292 atoms): 134 to 253 s each on 16 vCPUs (AMD EPYC, Intel Xeon).", "relaxations with a learned potential, and not DFT, 11 runs (292 to 293 atoms): 7 to 20 s each on one shared H100.", "HSE06 single point with a search for lower states in our DFT code, 4 runs (292 to 293 atoms): 617 to 1,173 s each on 32 vCPUs (AMD EPYC, AMD EPYC 9755, Intel Xeon).", "HISS single point with a search for lower states in our DFT code (292 atoms): 776 s on 32 vCPUs (Intel Xeon).", "r²SCAN displacements of hydrogen in our DFT code (292 atoms): 355 s on 16 vCPUs (AMD EPYC).", "HSE06 relaxation in our DFT code (293 atoms): 917 s on 32 vCPUs (Intel Xeon).", "r²SCAN relaxation in our DFT code, 10 runs (292 to 293 atoms): 12 to 26 s each on one H100.", "r²SCAN single point with a search for lower states in our DFT code, 3 runs (293 atoms): 14 to 20 s each on one H100.", "HSE06 relaxation in our DFT code, 3 runs (293 atoms): 18 to 31 s each on one H100.", "HSE06 single point with a search for lower states in our DFT code (293 atoms): 40 s on one H100."]}